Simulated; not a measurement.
{"formula": "Sr2Mg(OH)6", "space_group": "P2_1/c", "property": "electric field gradients and quadrupole couplings", "method": {"name": "r²SCAN", "program": "dft", "known_error": "In our tests on 74 crystals, 83 quadrupole couplings of various elements lay typically 10% from the measured ones, and within 25% four times in five, though small ones can be far off."}, "notes": ["The gradients are for atoms at rest. Vzz is the tensor's principal value of largest size. A coupling is the size of eQVzz/h, for the isotope's tabulated quadrupole moment Q (Stone, IAEA, INDC(NDS)-0833, 2021). A site's number counts its element's sites in the structure's order.", "Our tests had no ²H. Where water or a CH₃, NH₃ or NH₄ group turns, a measured coupling is an average, and can be far smaller.", "The remaining notes are on the crystal's structure and ground state.", "The gap in r²SCAN is typically 20 to 30% too narrow, by our tests."], "values": {"sites": {"Sr": {"Vzz_1e21_V_per_m2": -2.79, "asymmetry": 0.49, "isotope": "87Sr", "quadrupole_coupling_size_MHz": 20.6, "highest_NQR_line_MHz": 3.37}, "Mg": {"Vzz_1e21_V_per_m2": 1.59, "asymmetry": 0.65, "Vzz_axis": "towards a neighbouring O", "isotope": "25Mg", "quadrupole_coupling_size_MHz": 7.66, "highest_NQR_line_MHz": 2.15}, "O1": {"Vzz_1e21_V_per_m2": 12.8, "asymmetry": 0.14, "isotope": "17O", "quadrupole_coupling_size_MHz": 7.91, "highest_NQR_line_MHz": 2.36}, "O2": {"Vzz_1e21_V_per_m2": 13.1, "asymmetry": 0.03, "isotope": "17O", "quadrupole_coupling_size_MHz": 8.14, "highest_NQR_line_MHz": 2.44}, "O3": {"Vzz_1e21_V_per_m2": 12.2, "asymmetry": 0.14, "isotope": "17O", "quadrupole_coupling_size_MHz": 7.56, "highest_NQR_line_MHz": 2.26}, "H1": {"Vzz_1e21_V_per_m2": 4.08, "asymmetry": 0.01, "isotope": "2H", "quadrupole_coupling_size_MHz": 0.282, "highest_NQR_line_MHz": 0.212}, "H2": {"Vzz_1e21_V_per_m2": 4.17, "asymmetry": 0.03, "isotope": "2H", "quadrupole_coupling_size_MHz": 0.288, "highest_NQR_line_MHz": 0.218}, "H3": {"Vzz_1e21_V_per_m2": 4.45, "asymmetry": 0.01, "isotope": "2H", "quadrupole_coupling_size_MHz": 0.308, "highest_NQR_line_MHz": 0.232}}}, "structure": {"cell": {"a": 5.781, "b": 6.132, "c": 9.868, "beta": 125.14}, "sites": [["Sr", "4e", 0.2771, 0.073, 0.748], ["Mg", "2a", 0, 0, 0], ["O", "4e", 0.147, 0.0268, 0.2486], ["O", "4e", 0.2238, 0.7191, 0.0501], ["O", "4e", 0.3592, 0.2007, 0.0514], ["H", "4e", 0.2758, 0.1853, 0.4681], ["H", "4e", 0.3027, 0.5742, 0.8118], ["H", "4e", 0.3043, 0.699, 0.9885]], "relaxed_in": "r²SCAN", "starting_structure": "a guess, made by putting other elements into another crystal's structure, and relaxing or resizing it with learned potentials"}, "ground_state": {"method": "r²SCAN", "program": "dft", "energy_above_hull_meV_per_atom": 0, "magnetic_order": "none"}, "run_times": {"this_property": ["r²SCAN single point with electric field gradients (30 atoms, 140 k-points): 5 s on 16 vCPUs (AMD EPYC)."]}}